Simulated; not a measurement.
{"material": "amorphous Ge₃₁Se₄₆S₂₃", "family": "infrared chalcogenide glasses", "design": {"base": "Se", "second": "Ge", "second_percent": 31, "third": "S", "third_percent": 23, "fourth": null, "fourth_percent": 0}, "nominal_atomic_percent": {"Ge": 31.0, "S": 23.0, "Se": 46.0}, "method": "One cell of this glass, which learned potentials quenched from the melt and DFT then relaxed. One cell's values scatter about the glass's. The melts were cooled under a load, which was chosen to bring six trial glasses near their measured densities. So fast a quench leaves more disorder than a real glass has, and the composition may really crystallise or unmix. VASP then calculated the cells in r²SCAN+rVV10 at one k-point, without spin. A cell counts as relaxed if no force is over 0.15 eV/Å. A learned potential proposes how the ions follow a strain or a field, and directions in which it slides are pinned. That can leave one cell's modulus a fifth too high. The moduli are Voigt's averages, an upper bound. Neighbours are counted within 0.4 Å of the sum of their covalent radii but not across four-membered rings, and their means are over the atoms. The mean bond length averages each kind of bond's median. The formation energy is from the elements' crystals and molecules, whose runs had their own cutoff and k-meshes, with no correction. The electrons' responses are plain r²SCAN's. The spectrum is of independent electrons on a finer mesh, with the empty bands raised by HSE06's shift. Tauc's line is fitted where α is 100,000 to 400,000 per cm. The index is at 1550 nm, from that spectrum alone. The index leaves out the defects' absorption, below the Tauc gap or under 0.25 eV in r²SCAN. A nearly gapless cell's index can be a fifth from the others'.", "check_against_measurements": {"summary": "Against measurements on chalcogenide films and glasses, this method's mean error, and its root-mean-square error in a change, were: density 3% low and 4% (32 cases, and 1 with no value); Young's modulus 14% low and 20% (32 cases); index 7% high and 11% (18 cases); dielectric constant κ 4% high and 24% (8 cases, and 2 with no value); Tauc gap 22% low and 29% (27 cases). Over amorphous materials of all sorts, they were 1% high and 2% for 50 bond lengths, and 1% high and 13% for 53 coordination numbers. Between like materials the Tauc gap did no better than predicting no change. There were too few cases to judge dielectric constant κ. No formation energy or thermal conductivity was compared.", "properties": {"density": {"bar": "met", "least_change_taken_as_resolved": "10%"}, "Young's modulus": {"bar": "missed, with an error in a change of 20%, against a bar of 13% and 44% for predicting no change", "least_change_taken_as_resolved": "22%"}, "refractive index": {"bar": "missed, with an error in a change of 11%, against a bar of 3.5% and 22% for predicting no change", "least_change_taken_as_resolved": "13%"}, "mean bond length": {"bar": "missed, with an error in a change of 2.7% among films, against a bar of 2% and 22% for predicting no change", "least_change_taken_as_resolved": "4%"}, "mean coordination number": {"bar": "missed, with an error in a change of 13% (15% among films), against a bar of 10% and 69% for predicting no change", "least_change_taken_as_resolved": "17%"}}, "failed": {"Tauc gap, between like materials": "an error in a change of 29%, against a bar of 9% and 24% for predicting no change"}}, "atoms_in_the_cell": {"Ge": 31, "S": 23, "Se": 46}, "density_g_per_cm3": 3.63, "youngs_modulus_gpa": 16.222, "mean_coordination": 2.62, "mean_bond_length_angstrom": 2.324, "formation_energy_ev_per_atom": -0.221, "static_dielectric_constant": 7.112, "refractive_index": 2.288, "tauc_gap_ev": 1.772, "bulk_modulus_gpa": 10.567, "shear_modulus_gpa": 6.519, "electronic_dielectric_constant": 5.178, "hse06_gap_between_levels_at_gamma_ev": 1.485, "failures": [], "structure_from_the_learned_potential": {"cubic_cell_side_angstrom": 14.43, "positions_angstrom": {"Ge": [[13.662, 9.729, 3.747], [3.844, 12.135, 4.301], [1.756, 2.817, 0.457], [10.472, 0.688, 12.932], [1.08, 13.952, 9.999], [4.624, 7.372, 13.696], [13.449, 8.218, 12.964], [5.541, 3.227, 4.121], [6.737, 12.879, 10.922], [11.429, 0.083, 4.273], [1.754, 0.919, 12.47], [8.027, 7.155, 8.89], [10.864, 3.707, 3.631], [10.582, 6.503, 11.304], [2.881, 4.612, 6.033], [5.479, 2.703, 7.79], [11.557, 11.363, 6.28], [12.431, 14.398, 7.817], [7.571, 13.31, 13.889], [3.331, 11.322, 10.573], [8.532, 9.37, 6.227], [12.622, 2.015, 1.238], [7.304, 7.731, 11.594], [2.116, 9.817, 12.83], [14.248, 5.512, 7.569], [6.329, 10.97, 5.297], [5.098, 4.306, 0.773], [13.888, 5.785, 10.52], [9.599, 0.401, 10.02], [3.061, 0.937, 5.567], [11.367, 7.86, 1.898]], "S": [[6.297, 6.434, 10.091], [2.881, 0.756, 10.559], [8.408, 9.018, 10.124], [5.874, 13.034, 4.648], [10.653, 9.367, 6.842], [9.376, 14.37, 0.282], [11.048, 3.573, 1.425], [7.864, 9.801, 4.136], [5.262, 11.828, 9.606], [2.951, 4.403, 1.433], [4.257, 10.142, 5.224], [11.899, 12.294, 8.315], [6.971, 12.759, 1.54], [7.868, 13.705, 9.189], [0.21, 13.801, 12.046], [13.622, 10.926, 5.66], [7.385, 10.965, 7.243], [14.37, 10.263, 13.033], [0.134, 2.853, 1.997], [14.225, 0.885, 8.805], [13.395, 7.156, 8.827], [5.943, 8.955, 12.828], [2.825, 9.143, 10.812]], "Se": [[0.758, 6.763, 12.222], [0.787, 4.244, 9.349], [1.302, 6.391, 5.955], [7.522, 7.265, 6.61], [10.152, 12.559, 4.771], [9.434, 5.585, 4.06], [1.947, 13.295, 5.134], [13.296, 0.348, 5.663], [1.481, 2.714, 5.715], [6.732, 3.156, 2.051], [12.87, 10.872, 1.784], [9.381, 6.48, 1.901], [9.135, 2.115, 11.582], [2.756, 8.466, 0.233], [11.653, 8.65, 11.473], [1.466, 9.531, 3.383], [12.284, 7.807, 4.067], [12.093, 4.738, 11.685], [8.04, 11.536, 12.393], [9.936, 5.825, 9.13], [13.101, 6.991, 0.521], [4.347, 0.613, 7.503], [3.242, 11.914, 12.841], [4.382, 5.293, 4.321], [12.599, 1.656, 13.359], [1.646, 11.936, 8.988], [3.883, 5.554, 12.282], [10.694, 10.09, 1.467], [3.473, 11.97, 1.946], [5.332, 3.817, 12.888], [12.391, 4.269, 6.7], [4.018, 4.554, 8.087], [6.623, 2.672, 9.741], [5.988, 0.034, 12.534], [10.564, 1.391, 8.104], [8.823, 6.432, 12.912], [9.778, 1.777, 4.504], [13.062, 4.026, 4.453], [12.356, 14.256, 2.109], [4.24, 1.332, 3.565], [11.038, 13.475, 11.311], [5.552, 11.09, 1.398], [5.844, 6.522, 1.081], [2.77, 0.696, 0.164], [1.04, 3.186, 12.672], [7.008, 2.99, 5.943]]}}, "structure_relaxed_by_dft": {"cubic_cell_side_angstrom": 14.469, "positions_angstrom": {"Ge": [[13.685, 9.932, 3.792], [3.767, 12.039, 4.094], [1.761, 2.832, 0.469], [10.516, 0.861, 12.998], [0.966, 13.977, 10.038], [4.712, 7.33, 13.76], [13.516, 8.218, 13.074], [5.561, 2.89, 4.055], [6.469, 13.052, 11.09], [11.483, 0.141, 4.245], [1.653, 0.897, 12.536], [8.107, 7.194, 8.886], [10.936, 3.845, 3.673], [10.72, 6.557, 11.256], [3.012, 4.341, 6.09], [5.316, 2.106, 7.552], [11.537, 11.505, 6.303], [12.443, 0.099, 7.818], [7.655, 13.352, 13.926], [3.2, 11.377, 10.628], [8.513, 9.54, 6.304], [12.654, 2.167, 1.274], [7.404, 7.637, 11.627], [2.151, 9.794, 12.933], [14.459, 5.482, 7.646], [6.276, 11.08, 5.318], [5.169, 4.246, 0.812], [14.06, 5.86, 10.579], [9.715, 0.793, 10.07], [2.865, 0.72, 5.359], [11.406, 7.981, 2.015]], "S": [[6.461, 6.28, 10.107], [2.814, 0.665, 10.635], [8.399, 9.031, 10.168], [5.761, 13.067, 4.531], [10.629, 9.533, 6.927], [9.392, 0.062, 0.263], [11.081, 3.731, 1.453], [7.883, 9.943, 4.204], [5.106, 12.082, 9.636], [3.028, 4.37, 1.46], [4.255, 10.132, 5.158], [11.775, 12.514, 8.337], [7.258, 12.528, 1.486], [7.53, 14.405, 9.36], [0.079, 13.845, 12.082], [13.618, 11.04, 5.787], [7.315, 11.124, 7.308], [14.454, 10.252, 13.21], [0.125, 3.068, 1.967], [14.221, 0.969, 8.866], [13.647, 7.206, 8.834], [6.041, 8.884, 12.844], [2.832, 9.172, 10.877]], "Se": [[0.824, 6.772, 12.363], [0.917, 4.256, 9.467], [1.611, 6.25, 6.098], [7.486, 7.428, 6.649], [10.174, 12.677, 4.734], [9.479, 5.66, 4.207], [1.772, 13.165, 4.779], [13.324, 0.429, 5.67], [1.457, 2.61, 5.688], [6.809, 2.998, 2.032], [12.778, 11.07, 1.885], [9.429, 6.592, 2.063], [9.173, 2.388, 11.709], [2.878, 8.459, 0.277], [11.829, 8.674, 11.458], [1.416, 9.887, 3.289], [12.413, 7.94, 4.143], [12.21, 4.771, 11.611], [8.049, 11.729, 12.214], [10.128, 6.016, 9.016], [13.036, 7.002, 0.557], [4.001, 0.174, 7.37], [3.151, 11.97, 12.896], [4.622, 5.022, 4.486], [12.642, 1.79, 13.415], [1.473, 11.924, 9.05], [3.958, 5.53, 12.353], [10.623, 10.173, 1.614], [3.661, 11.973, 1.712], [5.425, 3.802, 12.966], [12.602, 4.238, 6.763], [4.19, 4.086, 8.167], [6.506, 1.879, 9.64], [5.854, 0.054, 12.817], [10.595, 1.633, 8.081], [9.002, 6.423, 12.916], [9.868, 1.867, 4.463], [13.155, 4.142, 4.462], [12.466, 14.416, 2.097], [4.087, 1.189, 3.392], [11.02, 13.746, 11.264], [5.711, 10.977, 1.275], [5.913, 6.47, 1.125], [2.595, 0.623, 0.222], [1.092, 3.2, 12.696], [6.98, 2.272, 5.866]]}}, "run_times": ["melt and quench on a learned NEP in LAMMPS, and an anneal on PET-MAD-S 1.6, 6 runs (100 atoms): 775 to 872 s each on 4 vCPUs (AMD EPYC).", "r²SCAN+rVV10 relaxation in VASP, 6 runs (100 atoms): 396 to 4,113 s each on 16 vCPUs (AMD EPYC, Intel Xeon).", "r²SCAN response to a field in VASP, 4 runs (100 atoms): 1,094 to 3,091 s each on 16 vCPUs (AMD EPYC, Intel Xeon).", "r²SCAN+rVV10 force constants in VASP, 3 runs (100 atoms): 518 to 1,166 s each on 16 vCPUs (AMD EPYC, Intel Xeon).", "r²SCAN+rVV10 elastic constants in VASP, 5 runs (100 atoms): 1,101 to 2,342 s each on 16 vCPUs (AMD EPYC, Intel Xeon).", "HSE06 levels in VASP, 4 runs (100 atoms): 143 to 276 s each on 16 vCPUs (AMD EPYC, Intel Xeon).", "r²SCAN optical spectrum in VASP, 4 runs (100 atoms): 447 to 674 s each on 16 vCPUs (AMD EPYC).", "r²SCAN+rVV10 force constants in VASP, with no result: 335 s on 16 vCPUs (AMD EPYC).", "r²SCAN+rVV10 elastic constants in VASP, with no result: 337 s on 16 vCPUs (AMD EPYC)."]}